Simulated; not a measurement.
{"formula": "La4PdGa3", "space_group": "Pmm2", "property": "Bader charges", "method": {"name": "r²SCAN, with Bader's analysis of the density", "program": "our DFT code", "known_error": "In our tests on over 100 crystals, our DFT code's and VASP's mean charges of an element differed by 0.01 e in the median, and by about 0.3 e at most, in perchlorates, where our DFT code's match a calculation with all the electrons."}, "notes": ["Sites are numbered by element in the order of the structure's list, and are given only where an element's atoms differ by 0.05 e or more.", "A Bader charge is not an oxidation state: in a salt it's usually smaller, and in an alloy it also counts how the atoms share the space.", "Our own script averages the atoms' charges, and gives any maximum of the density on a bond between two like atoms of a non-metal or metalloid to those atoms.", "Electrons between the atoms, as in an electride, count as an atom's unless the density has a maximum there."], "caution": "The crystal's structure or ground state is in some doubt; see the notes after the results.", "values": {"mean_charges_e": {"La": 1.24, "Pd": -1.44, "Ga": -1.18}, "charges_of_unlike_sites_e": {"Ga1": -1.22, "Ga2": -1.08, "Ga3": -1.23}, "mean_basin_volumes_Å3": {"La": 26.3, "Pd": 28.2, "Ga": 28.3}}, "structure": {"cell": {"a": 4.362, "b": 4.56, "c": 10.976}, "sites": [["La", "1a", 0, 0, 0], ["La", "1b", 0, 0.5, 0.4801], ["La", "1c", 0.5, 0, 0.7069], ["La", "1d", 0.5, 0.5, 0.2077], ["Pd", "1a", 0, 0, 0.2742], ["Ga", "1b", 0, 0.5, 0.7803], ["Ga", "1c", 0.5, 0, 0.4124], ["Ga", "1d", 0.5, 0.5, 0.9198]], "relaxed_in": "r²SCAN", "starting_structure": "a calculated one from the Alexandria database"}, "ground_state": {"method": "r²SCAN", "program": "our DFT code", "energy_above_hull_meV_per_atom": 37, "magnetic_order": "ferromagnetic", "kind_of_order_is_decided_in_this_method": false}, "notes_on_the_results": {"notes": ["The remaining notes are on the crystal's structure and ground state.", "The magnetic order is undecided, since a rougher run with opposed spins, which are slight within the atomic spheres, ended near or below parallel spins and wasn't followed up. DFT often gives a metal weak moments that the real one lacks, so this one's may not be real."]}, "run_times": {"this_property": ["Our DFT code, r²SCAN single point with Bader charges (8 atoms, 432 k-points, spin-polarised): 99 s on 16 vCPUs (AMD EPYC)."]}}